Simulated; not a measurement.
{"formula": "C18H22N4O8", "space_group": "P-1", "property": "band gap under pressure", "method": {"name": "r²SCAN+rVV10, from cells of slightly less and more volume with the shape and atoms relaxed, at 0 K", "program": "dft", "known_error": "In our tests of r²SCAN on nine mostly stiff crystals without moments, the gap's dE/d ln V was on average 1.0 eV from the measured one and its dE/dP 7 meV per GPa, though a soft crystal's error per GPa can be many times that."}, "notes": ["Its molecules, chains or layers are only weakly bound to one another, so the modulus, and any slope per GPa, is rough.", "The remaining notes are on the crystal's structure and ground state.", "In a crystal of molecules, the gap in r²SCAN+rVV10 was typically 35 to 45% narrower than by G₀W₀ in our tests."], "caution": "Some of these results are doubtful; see the notes after them.", "values": {"gap_slope_with_pressure_meV_per_GPa": -45.3, "gap_slope_with_log_volume_eV": 0.63, "least_direct_gap_slope_with_log_volume_eV": 0.59, "hydrostatic_bulk_modulus_GPa": 14.0}, "structure": {"cell": {"a": 6.195, "b": 7.05, "c": 10.908, "alpha": 98.1, "beta": 95.22, "gamma": 103.58}, "sites": [["C", "2i", 0.0082, 0.4175, 0.1752], ["C", "2i", 0.0253, 0.3475, 0.2957], ["C", "2i", 0.0293, 0.9365, 0.1103], ["C", "2i", 0.0845, 0.2425, 0.5321], ["C", "2i", 0.1306, 0.7671, 0.5244], ["C", "2i", 0.1591, 0.7157, 0.6412], ["C", "2i", 0.179, 0.1065, 0.9564], ["C", "2i", 0.2383, 0.3503, 0.352], ["C", "2i", 0.2689, 0.2962, 0.4678], ["H", "2i", 0.0575, 0.8904, 0.1997], ["H", "2i", 0.1931, 0.5721, 0.9787], ["H", "2i", 0.2649, 0.1992, 0.6749], ["H", "2i", 0.2709, 0.8132, 0.4735], ["H", "2i", 0.3264, 0.1887, 0.9236], ["H", "2i", 0.327, 0.7208, 0.6822], ["H", "2i", 0.3315, 0.7078, 0.8733], ["H", "2i", 0.3807, 0.3976, 0.3029], ["H", "2i", 0.4346, 0.3009, 0.5113], ["H", "2i", 0.3755, 0.6901, 0.2324], ["H", "2i", 0.4578, 0.9176, 0.2365], ["O", "2i", 0.107, 0.2022, 0.6483], ["O", "2i", 0.1816, 0.5084, 0.1357], ["O", "2i", 0.4074, 0.081, 0.1291], ["O", "2i", 0.4837, 0.8102, 0.2788], ["N", "2i", 0.1913, 0.6162, 0.8932], ["N", "2i", 0.2103, 0.0427, 0.0668]], "relaxed_in": "r²SCAN+rVV10", "starting_structure": "a measured one from the Crystallography Open Database"}, "ground_state": {"method": "r²SCAN+rVV10", "program": "dft", "energy_above_hull_meV_per_atom": 232, "band_gap_eV": 2.07, "magnetic_order": "none"}, "notes_on_the_results": {"notes": ["With 2% less and more volume (steps of 0.02 in ln V), and the shape and atoms relaxed, the pressure changes by +0.30 and −0.26 GPa, which is a bulk modulus of 14.0 GPa. Each 1% of volume changes a by 0.45%, b by 0.50% and c by 0.12%, and the angles too.", "The r²SCAN+rVV10 gap changes by −12 meV when squeezed and by +13 meV when stretched, so dE/d ln V is 0.63 eV and dE/dP is −45.3 meV per GPa.", "The least direct gap changes by −11 meV when squeezed and by +13 meV when stretched, so its dE/d ln V is 0.59 eV and its dE/dP is −42.2 meV per GPa.", "A slope of under 1 eV in the volume is within the method's error, so even its sign is unsure.", "The remaining notes are on the crystal's structure and ground state.", "Its volume ends 8% smaller than in the measured structure from which it began. The calculation leaves out thermal and zero-point expansion."]}, "run_times": {"this_property": ["r²SCAN+rVV10 relaxation in a fixed cell, 11 runs (52 atoms, 90 k-points): from 13 s (2 steps) to 99 s (8 steps) on 16 vCPUs, summing to 8.7 min.", "r²SCAN+rVV10 single point with band energies, 3 runs (52 atoms, 24 k-points): from 10 s (bands at 46 k-points) to 31 s (bands at 78 k-points) on 16 vCPUs, summing to 71 s.", "Together these used 2.6 vCPU-hours."]}}